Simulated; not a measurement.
{"formula": "Zr4CoZn", "space_group": "P4/mcc", "property": "magnetic ground state among collinear orders", "method": {"name": "r²SCAN", "program": "dft", "known_error": "On metals of V to Ni other than oxides and halides in our tests, it told rightly whether a magnet has a net moment or is an antiferromagnet in 82 of 96, made strong magnets' net moments 14% too large on average, and gave moments to 13 of 22 that have no magnetic order. Its competing phases and elements may have used any of our builds. Put on one zero, their energies agreed within 0.13 meV per atom in nine of ten, but about one magnetic run in fifty ended in another state."}, "notes": ["The moments are spins alone, and a site's is that within a sphere whose radius is about 0.4 of its atom's shortest bond.", "Moments that are too large can reverse the polarisation's sign, as they do in iron.", "r²SCAN puts the magnetic metals Cr, Fe and Co too low in energy beside many of their compounds, so one that has been made can seem unstable, most of all where that element is among its competing phases.", "In our tests r²SCAN made most magnetic metals' net moments too large, a few by over half. A weak moment can be several times too large, and even a large one may not be real."], "caution": "Some of these results are doubtful; see the notes after them.", "values": {"magnetic_order": "ferromagnetic", "kind_of_order_is_decided_in_this_method": false, "net_moment_μB_per_formula_unit": 0.53, "magnetisation_T": 0.053, "site_moments_μB": {"Co": 0.4}, "spin_polarisation_at_fermi_level_percent": -5, "list_of_orders": [{"order": "spins opposed in half of the Co–Co pairs at 2.69 Å and all at 6.56 Å", "energy_meV_per_magnetic_atom": -0.3}, {"order": "parallel spins", "energy_meV_per_magnetic_atom": 0}, {"order": "spins opposed in none of the Co–Co pairs at 2.69 Å and all at 6.56 Å", "energy_meV_per_magnetic_atom": 2.0}, {"order": "spins opposed in half of the Co–Co pairs at 2.69 Å and half at 6.56 Å", "energy_meV_per_magnetic_atom": 2.3}]}, "structure": {"cell": {"a": 6.576, "c": 5.346}, "sites": [["Zr", "8m", 0.1498, 0.3248, 0], ["Co", "2a", 0, 0, 0.25], ["Zn", "2c", 0.5, 0.5, 0.25]], "relaxed_in": "r²SCAN", "starting_structure": "a calculated one from the Alexandria database"}, "ground_state": {"method": "r²SCAN", "program": "dft", "energy_above_hull_meV_per_atom": 46}, "notes_on_the_results": {"notes": ["By their coarse meshes of k-points, the list's energies can be several meV off.", "The polarisation is averaged over about 0.1 eV, and is negative since it favours the minority spin.", "The magnetic order is undecided, since the lowest states are too close to rank with confidence. One of them has opposed spins and no net moment, and the values are for another. DFT often gives a metal weak moments that the real one lacks, so this one's may not be real.", "This is the lowest state found from ten collinear starts. The list's distances and energies, per Co, are from rougher runs with fewer k-points, on the structure relaxed from parallel spins. With the two compared states relaxed and with the full k-points, the best other state lies 1.3 meV per Co higher. The list leaves out further states, from +3.9 up."]}}